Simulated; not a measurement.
{"formula": "TaCo5Ga4", "space_group": "P4/mmm", "property": "Bader charges", "method": {"name": "r²SCAN, with Bader's analysis of the density", "program": "our DFT code", "known_error": "In our tests on over 100 crystals, our DFT code's and VASP's mean charges of an element differed by 0.01 e in the median, and by about 0.3 e at most, in perchlorates, where our DFT code's match a calculation with all the electrons."}, "notes": ["Sites are numbered by element in the order of the structure's list, and are given only where an element's atoms differ by 0.05 e or more.", "A Bader charge is not an oxidation state: in a salt it's usually smaller, and in an alloy it also counts how the atoms share the space.", "Our own script averages the atoms' charges, and gives any maximum of the density on a bond between two like atoms of a non-metal or metalloid to those atoms.", "Electrons between the atoms, as in an electride, count as an atom's unless the density has a maximum there.", "The values leave out spin–orbit coupling.", "The remaining notes are on the crystal's structure and ground state.", "r²SCAN puts the magnetic metals Cr, Fe and Co too low in energy beside many of their compounds, so one that has been made can seem unstable, most of all where that element is among its competing phases.", "r²SCAN can give a metal moments that are too large, or that the real one lacks, and can choose the wrong order."], "caution": "The crystal's structure or ground state is in some doubt; see the notes after the results.", "values": {"mean_charges_e": {"Ta": 0.96, "Co": -0.41, "Ga": 0.28}, "charges_of_unlike_sites_e": {"Co1": -0.32, "Co2": -0.56, "Co3": -0.32, "Ga1": 0.25, "Ga2": 0.31}, "mean_basin_volumes_Å3": {"Ta": 13.9, "Co": 12.4, "Ga": 11.7}}, "structure": {"cell": {"a": 2.885, "c": 14.761}, "sites": [["Ta", "1a", 0, 0, 0], ["Co", "1d", 0.5, 0.5, 0.5], ["Co", "2h", 0.5, 0.5, 0.1139], ["Co", "2h", 0.5, 0.5, 0.3096], ["Ga", "2g", 0, 0, 0.211], ["Ga", "2g", 0, 0, 0.4039]], "relaxed_in": "r²SCAN", "starting_structure": "a guess, made by putting other elements into a known structure and scaling its cell"}, "ground_state": {"method": "r²SCAN", "program": "our DFT code", "energy_above_hull_meV_per_atom": 64, "magnetic_order": "antiferromagnetic"}, "notes_on_the_results": {"notes": ["The remaining notes are on the crystal's structure and ground state.", "In its magnetic order, a distortion strains the crystal by up to 2.2%, which is averaged out in the structure that is given."]}, "run_times": {"this_property": ["Our DFT code, r²SCAN single point with Bader charges (20 atoms, 392 k-points, spin-polarised): 4.2 min on 16 vCPUs (Intel Xeon)."]}}